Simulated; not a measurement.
{"formula": "Hf3Co8In", "space_group": "P3m1", "property": "magnetic ground state among collinear orders", "method": {"name": "r²SCAN", "program": "dft", "known_error": "On metals of V to Ni other than oxides and halides in our tests, it told rightly whether a magnet has a net moment or is an antiferromagnet in 82 of 96, made strong magnets' net moments 14% too large on average, and gave moments to 13 of 22 that have no magnetic order. Its competing phases and elements may have used any of our builds. Put on one zero, their energies agreed within 0.13 meV per atom in nine of ten, but about one magnetic run in fifty ended in another state."}, "notes": ["The moments are spins alone, and a site's is that within a sphere whose radius is about 0.4 of its atom's shortest bond.", "A label such as Hf1 counts that element's sites, in the structure's order.", "The values with spin–orbit coupling rest on a further run, with no atom moved and the spins started along c. All the others leave it out.", "Moments that are too large can reverse the polarisation's sign, as they do in iron.", "r²SCAN puts the magnetic metals Cr, Fe and Co too low in energy beside many of their compounds, so one that has been made can seem unstable, most of all where that element is among its competing phases.", "In our tests r²SCAN made most magnetic metals' net moments too large, a few by over half. A weak moment can be several times too large, and even a large one may not be real."], "caution": "Some of these results are doubtful; see the notes after them.", "structure": {"cell": {"a": 4.859, "c": 8.018}, "sites": [["Hf", "1a", 0, 0, 0], ["Hf", "1a", 0, 0, 0.3747], ["Hf", "1b", "1/3", "2/3", 0.5136], ["Co", "1c", "2/3", "1/3", 0.4341], ["Co", "1c", "2/3", "1/3", 0.9415], ["Co", "3d", 0.4979, 0.5021, 0.1941], ["Co", "3d", 0.8353, 0.1647, 0.6871], ["In", "1b", "1/3", "2/3", 0.8847]], "relaxed_in": "r²SCAN", "starting_structure": "a calculated one from the Alexandria database"}, "values": {"magnetic_order": "ferromagnetic", "kind_of_order_is_decided_in_this_method": true, "net_moment_μB_per_formula_unit": 10.49, "magnetisation_T": 0.75, "site_moments_μB": {"Hf1": -0.27, "Hf2": -0.27, "Hf3": -0.33, "Co1": 1.56, "Co2": 1.69, "Co3": 1.47, "Co4": 1.72}, "spin_polarisation_at_fermi_level_percent": -59, "with_spin_orbit": {"sizes_of_spin_moments_μB": {"Hf": 0.29, "Co": {"from": 1.45, "to": 1.72}}, "net_spin_moment_μB_per_formula_unit": 10.42}, "without_it_on_the_same_k_points": {"sizes_of_spin_moments_μB": {"Hf": 0.29, "Co": {"from": 1.46, "to": 1.72}}, "net_spin_moment_μB_per_formula_unit": 10.43}, "list_of_orders": [{"order": "parallel spins", "energy_meV_per_magnetic_atom": 0}, {"order": "spins opposed in all of the Co1–Co3 pairs at 2.39 Å, none of the Co2–Co3 pairs at 2.47 Å, none of the Co1–Co4 pairs at 2.48 Å and none of the Co2–Co4 pairs at 2.48 Å", "energy_meV_per_magnetic_atom": 11.4}, {"order": "spins opposed in none of the Co1–Co3 pairs at 2.39 Å, all of the Co2–Co3 pairs at 2.47 Å, none of the Co1–Co4 pairs at 2.48 Å and none of the Co2–Co4 pairs at 2.48 Å", "energy_meV_per_magnetic_atom": 25}]}, "ground_state": {"method": "r²SCAN", "program": "dft", "energy_above_hull_meV_per_atom": 44}, "notes_on_the_results": {"notes": ["By their coarse meshes of k-points, the list's energies can be several meV off.", "The polarisation is averaged over about 0.1 eV, and is negative since it favours the minority spin.", "The opposed moments on Hf are too small to count in the order's name, and over 0.5 μB they would make it ferrimagnetic.", "This is the lowest state found from 21 collinear starts. The list's distances and energies, per Co, are from rougher runs with fewer k-points, on the structure relaxed from parallel spins. With the two compared states relaxed and with the full k-points, the best other state lies 6.8 meV per Co higher. The list leaves out further states, from +35 up."]}}